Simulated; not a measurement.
{"formula": "NaNbO2", "space_group": "P6_3/mmc", "property": "lattice thermal conductivity", "of": {"temperature_K": 300}, "method": {"name": "the phonons' Boltzmann equation with three-phonon, four-phonon and isotope scattering, and wave-like tunnelling between branches, on forces from r²SCAN", "program": "The DFT code, phono3py 4.13 and FourPhonon 1.3, with our own scripts for the force constants", "known_error": "In our test of r²SCAN near 300 K on 44 crystals that are bonded in three dimensions, it lay typically 13% above single crystals' measured values and 50% above polycrystals', and one in ten was off by a factor of 2."}, "notes": ["The conductivity is a mean over directions, for the perfect lattice as it is at 0 K, whether or not that survives to this temperature.", "The force constants were fitted to the forces in 78 randomly displaced supercells, with Born charges found by perturbation theory with r²SCAN.", "The strongest bonds set the cubic forces' share, which says little of a loosely held atom.", "The carriers' medians are weighted by the heat that each mode carries, and that of the free path needn't be the product of the other two. These medians follow whichever modes still carry the heat, so more scattering can raise them.", "The carriers' speed along a direction is only its part that way, and the figures that name no direction are of the mean.", "Branches are counted from the lowest at each wavevector.", "The phonons' mesh has 1,445 wavevectors, and a listed mode's share of the heat is that of all its equivalent wavevectors together. The modes nearest Γ also stand for the longer waves that the mesh misses, so their shares, and those of the lowest frequencies, depend on the mesh.", "The grains' walls are taken to scatter every phonon. The values by axis within one grain include tunnelling.", "The crystal is taken as perfectly ordered, and any mixing of its elements on one kind of site, as in a solid solution, would usually lower the conductivity, and greatly if their masses differ widely.", "Wavevectors q are in the reciprocal axes of the conventional cell.", "The remaining notes are on the crystal's structure and ground state.", "The gap in r²SCAN is typically 20 to 30% too narrow, by our tests."], "structure": {"cell": {"a": 2.957, "c": 11.507}, "sites": [["Na", "2a", 0, 0, 0], ["Nb", "2c", "1/3", "2/3", 0.25], ["O", "4f", "1/3", "2/3", 0.6367]], "relaxed_in": "r²SCAN", "starting_structure": "a measured one from the Crystallography Open Database"}, "values": {"conductivity_W_per_m_K": 31, "conductivity_by_axis_W_per_m_K": {"a": 42, "b": 42, "c": 8.7}, "isotopically_pure_conductivity_W_per_m_K": 31, "conductivity_in_100_nm_grains_W_per_m_K": 19, "conductivity_by_axis_within_one_100_nm_grain_W_per_m_K": {"a": 27, "b": 27, "c": 4.8}, "frequency_below_which_heat_is_carried_in_100_nm_grains_cm-1": {"50%": 173, "90%": 295}, "percent_of_heat_by_the_lowest_three_branches_in_100_nm_grains": 44, "lattice_thermal_diffusivity_mm2_per_s": 10, "isochoric_heat_capacity_MJ_per_m3_K": 2.92, "heat_carriers": {"median_free_path_nm": 40, "median_speed_km_per_s": 4.1, "median_lifetime_ps": 10.0, "percent_of_heat_capacity_that_carries_half_the_heat": 3.6}, "heat_carriers_along_the_best_direction": {"median_speed_km_per_s": 3.4, "median_lifetime_ps": 9.8, "percent_of_heat_capacity_that_carries_half_the_heat": 2.4}, "heat_carriers_along_the_worst_direction": {"median_speed_km_per_s": 3.0, "median_lifetime_ps": 20, "percent_of_heat_capacity_that_carries_half_the_heat": 0.39}, "frequency_below_which_heat_is_carried_cm-1": {"50%": 152, "90%": 271}, "percent_of_heat_by_frequency_cm-1": {"0 to 50": 6, "50 to 100": 20, "100 to 150": 23, "150 to 200": 22, "200 to 250": 15, "250 to 300": 7, "300 to 350": 4, "over 350": 2}, "percent_of_heat_by_branch": {"1": 11, "2": 19, "3": 22, "4": 11, "5": 12, "6": 7, "7 to 24": 18}, "modes_that_carry_the_most_heat": [{"branch": 3, "at": "q = (1/17, 0, 0)", "equivalent_wavevectors": 6, "frequency_cm-1": 63, "speed_km_per_s": 8.2, "lifetime_ps": 91, "percent_of_heat": 7.6}, {"branch": 2, "at": "q = (1/17, 0, 0)", "equivalent_wavevectors": 6, "frequency_cm-1": 37, "speed_km_per_s": 4.8, "lifetime_ps": 92, "percent_of_heat": 2.7}, {"branch": 3, "at": "q = (1/17, 0, 1/5)", "equivalent_wavevectors": 12, "frequency_cm-1": 71, "speed_km_per_s": 7.5, "lifetime_ps": 21, "percent_of_heat": 2.5}, {"branch": 5, "at": "q = (2/17, 1/17, 1/5)", "equivalent_wavevectors": 24, "frequency_cm-1": 164, "speed_km_per_s": 7.0, "lifetime_ps": 13, "percent_of_heat": 1.8}, {"branch": 5, "at": "q = (2/17, 0, 1/5)", "equivalent_wavevectors": 12, "frequency_cm-1": 128, "speed_km_per_s": 7.6, "lifetime_ps": 20, "percent_of_heat": 1.7}, {"branch": 4, "at": "q = (2/17, 0, 0)", "equivalent_wavevectors": 6, "frequency_cm-1": 124, "speed_km_per_s": 7.8, "lifetime_ps": 28, "percent_of_heat": 1.3}, {"branch": 5, "at": "q = (2/17, 1/17, 2/5)", "equivalent_wavevectors": 24, "frequency_cm-1": 169, "speed_km_per_s": 6.5, "lifetime_ps": 11, "percent_of_heat": 1.3}, {"branch": 2, "at": "q = (1/17, 0, 2/5)", "equivalent_wavevectors": 12, "frequency_cm-1": 64, "speed_km_per_s": 4.6, "lifetime_ps": 36, "percent_of_heat": 1.2}], "heat_capacity_weighted_anharmonic_linewidth_percent_of_frequency": 0.89, "cubic_forces_at_classical_thermal_displacements_percent_of_harmonic": 12, "four_phonon_percent_of_heat_carrying_phonons_scattering": 6, "tunnelling_percent_of_conductivity": 0}, "ground_state": {"method": "r²SCAN", "program": "dft", "energy_above_hull_meV_per_atom": 0, "magnetic_order": "none"}, "notes_on_the_results": {"notes": ["The conductivity would be 7% higher without four-phonon scattering, and 3% lower in the relaxation-time approximation.", "Our own correction for the longest sound waves, which phono3py's mesh samples poorly, gives 8% of the conductivity.", "By the fitted force constants, the lowest optical mode at Γ is 79 cm⁻¹, moving the atoms mostly perpendicular to c, with 79% of its kinetic energy on Nb and 21% on O; and the lowest mode of the waves that double the cell, at A, is 53 cm⁻¹, moving the atoms mostly perpendicular to c, with 68% of its kinetic energy on Nb, 21% on O and 10% on Na. A mode can be low because its atoms are heavy, so these shares needn't show which atom is held most loosely.", "A separate calculation of its harmonic spectrum, by frozen waves, found no imaginary mode at its own wavevectors."]}, "run_times": {"this_property": ["Drawing of randomly displaced supercells: 1 s on 4 vCPUs (AMD EPYC).", "r²SCAN single point, 44 runs: from 7 s (24 atoms, 50 k-points) to 15 s (40 atoms, 24 k-points) on 16 vCPUs (AMD EPYC), summing to 8.6 min.", "r²SCAN single point, 38 runs: from 11 s (24 atoms, 32 k-points) to 24 s (32 atoms, 24 k-points) on 4 vCPUs (AMD EPYC), summing to 11 min.", "r²SCAN DFPT permittivity and Born charges with their ground state (8 atoms, 243 k-points, further k-points of its own for the field's response): 22 s on 4 vCPUs (AMD EPYC).", "phono3py and FourPhonon, phonon Boltzmann transport with three-phonon scattering and randomly sampled four-phonon processes, after a fit of force constants to given forces (8 atoms, 1,445 three-phonon q-points): 5.6 min on 16 vCPUs (AMD EPYC).", "Together these used 4.5 vCPU-hours."]}}